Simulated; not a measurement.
{"formula": "Nb5As4", "space_group": "I4/m", "property": "orbital make-up of the electronic states", "method": {"name": "r²SCAN, with Löwdin's projections of the states", "program": "our DFT code", "known_error": "In our tests on 61 crystals, our DFT code and VASP agreed within 0.05 eV on a centre and 1 point on a share nine times in ten, but another choice of orbitals often changes a share by 10 to 60% of itself, and typically moves a centre by 0.1 eV, or by 0.3 for an early metal's d and 0.7 for a metal's p."}, "notes": ["Our DFT code projects the states on free atoms' orbitals, made orthogonal by Löwdin's method, and our own script averages over energy, so counts and shares are approximate.", "A shell's centre is the mean energy of the middle 80% of its filled states, over all its element's atoms, and its marks are the means around their 10% and 90% points. Its count includes its share of the bonds, so a formally empty shell has one too.", "Energies are from the Fermi level, and states are counted down to −17 eV. A shell may have gaps between its marks, so its centre is a mean and needn't be a level. Weight in a distant band can pull a mark far out, and the centre too.", "Densities of states are of both spins, and are converged to about 5%, except beside narrow peaks and in dips. Those at the Fermi level are averaged over about 0.1 eV, so beside a steep edge they take in its tail.", "The rest of the states lies in shells that aren't named, such as most elements' outer s, or in no orbital, as between the atoms. Most metals' empty p shells aren't projected on, so their neighbours' counts and shares take in part of that weight."], "structure": {"cell": {"a": 9.902, "c": 3.47}, "sites": [["Nb", "2a", 0, 0, 0], ["Nb", "8h", 0.305, 0.3697, 0], ["As", "8h", 0.054, 0.2796, 0]], "relaxed_in": "r²SCAN", "starting_structure": "a calculated one, made by putting other elements into a structure from the Materials Project or the Crystallography Open Database and relaxing it with the learned potential PET-OMat"}, "values": {"filled_shells": {"Nb 4d": {"electrons_per_atom": 4.3, "centre_eV": -2.36, "lower_mark_eV": -6.2, "upper_mark_eV": -0.6}, "As 4s": {"electrons_per_atom": 1.5, "centre_eV": -11.25, "lower_mark_eV": -12.0, "upper_mark_eV": -6.9}, "As 4p": {"electrons_per_atom": 3.5, "centre_eV": -3.38, "lower_mark_eV": -5.2, "upper_mark_eV": -1.4}}, "states_at_the_fermi_level_per_eV_per_atom": 0.34, "mean_states_per_eV_per_atom_in_ranges_from_the_fermi_level": {"−1.5 to 0 eV": 0.72, "−0.3 to 0 eV": 0.37, "0 to 0.3 eV": 0.39, "0 to 1.5 eV": 0.45}, "shares_at_the_fermi_level_percent": {"Nb 4d": 79, "As 4p": 17, "As 4s": 1, "the rest": 4}, "states_at_the_fermi_level_per_eV_per_atom_of_its_element": {"Nb 4d": 0.48, "As 4s": 0.009, "As 4p": 0.13}}, "ground_state": {"method": "r²SCAN", "program": "our DFT code", "energy_above_hull_meV_per_atom": 30, "magnetic_order": "none"}, "notes_on_the_results": {"notes": ["Within 1.5 eV of the Fermi level the density of states, per eV and atom and averaged over about 0.1 eV, is highest (1.00) at −1.00 eV. Within 1.5 eV of the Fermi level it is lowest (0.31) at +0.75 eV."]}, "run_times": {"this_property": ["Our DFT code, r²SCAN single point with density of states (9 atoms, 11×11×11 k-mesh, 20×20×20 k-mesh for the density of states): 76 s on 16 vCPUs (AMD EPYC)."]}}